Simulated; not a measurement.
{"formula": "AgAuIn2O4", "space_group": "P-6m2", "property": "relaxed structure and formation energy", "method": {"name": "r²SCAN", "program": "dft", "known_error": "On oxides and halides in our tests, it missed measured formation enthalpies by 0.07 eV per atom and volumes by 1% on average. Its competing phases and elements may have used any of our builds. Put on one zero, their energies agreed within 0.13 meV per atom in nine of ten, but about one magnetic run in fifty ended in another state."}, "notes": ["A learned potential took the relaxation's first steps, and DFT finished it. No distortion of lower symmetry was looked for, except any that an order of spins or orbitals brings, so the crystal may be unstable against one.", "The hull is built from a list of measured and predicted phases of these elements, in the same method. Most of those were relaxed by a learned potential and then loosely by DFT, which in a few left the potential's cell as it was.", "In our tests the cohesive energies of 22 transition metals missed by 0.4 eV per atom on average, and a compound carries its elements' errors in proportion.", "A label such as O1 counts that element's sites, in the structure's order.", "The formation energy is relative to fcc Ag, fcc Au, tetragonal In and O₂ molecules.", "Our list of phases has no other structure of this formula, so none was compared.", "r²SCAN puts Cu's and Ag's filled d levels too high, so such a compound's gap is typically 0.8 to 1.5 eV too narrow, and can close."], "caution": "Some of these results are doubtful; see the notes after them.", "values": {"formation_energy_eV_per_atom": -1.206, "energy_above_hull_meV_per_atom": 19, "cohesive_energy_eV_per_atom": 4.01, "band_gap_eV": 0.0, "states_at_fermi_level_per_eV_per_atom": 0.02, "unenhanced_sommerfeld_coefficient_mJ_per_K2_per_mol_of_atoms": 0.06, "density_g_per_cm3": 8.42, "volume_Å3_per_atom": 14.75, "magnetic_order": "none", "formation_energy_with_spin_orbit_eV_per_atom": -1.2, "band_gap_with_spin_orbit_eV": 0.0, "states_at_fermi_level_with_spin_orbit_per_eV_per_atom": null, "dimensions_of_bonding": 3, "is_polar": false, "nearest_neighbours_Å": {"Au–O": 2.05, "Ag–O": 2.08, "In–O": 2.18}, "neighbours": {"Ag": "2 O at 2.08 Å (180° apart)", "Au": "2 O at 2.05 Å (180° apart)", "In": "6 O at 2.18 Å [InO₆ octahedron, angles 82 to 99°]", "O1": "1 Ag at 2.08 Å and 3 In at 2.18 Å", "O2": "1 Au at 2.05 Å and 3 In at 2.18 Å"}, "shortest_distances_of_other_pairs_Å": {"Ag–Ag": 3.3, "Au–Au": 3.3, "In–In": 3.3, "Au–In": 3.64, "Ag–In": 3.68}, "lowest_mixture_of_other_formulas": [{"formula": "In2O3", "space_group": "Ia-3", "share_of_atoms": 0.5, "formation_energy_eV_per_atom": -1.851, "structure_is_from": "the Materials Project"}, {"formula": "AgAuO2", "space_group": "P2_1/c", "share_of_atoms": 0.2, "formation_energy_eV_per_atom": -0.224, "structure_is_from": "the Materials Project"}, {"formula": "AgInO2", "space_group": "P6_3/mmc", "share_of_atoms": 0.2, "formation_energy_eV_per_atom": -1.243, "structure_is_from": "the Materials Project"}, {"formula": "AgAu3", "space_group": "Pm-3m", "share_of_atoms": 0.1, "formation_energy_eV_per_atom": -0.06, "structure_is_from": "the Materials Project"}], "energy_above_that_mixture_meV_per_atom": 19}, "structure": {"cell": {"a": 3.301, "c": 12.506}, "sites": [["Ag", "1a", 0, 0, 0], ["Au", "1d", "1/3", "2/3", 0.5], ["In", "2i", "2/3", "1/3", 0.2519], ["O", "2g", 0, 0, 0.1667], ["O", "2h", "1/3", "2/3", 0.336]], "relaxed_in": "r²SCAN", "before_relaxation": {"source": "a calculated one from the Open Quantum Materials Database", "space_group": "P-6m2", "cell": {"a": 3.289, "c": 12.665}, "sites": [["Ag", "1a", 0, 0, 0], ["Au", "1d", "1/3", "2/3", 0.5], ["In", "2i", "2/3", "1/3", 0.2512], ["O", "2g", 0, 0, 0.1654], ["O", "2h", "1/3", "2/3", 0.3366]]}}, "notes_on_the_results": {"notes": ["The values with spin–orbit coupling rest on a further run, with no atom moved. All the others leave it out. The states vary steeply with energy near the Fermi level, so their average can be far from the density at that level itself.", "The states at the Fermi level are averaged over about 0.1 eV. Its bands overlap so little that this average may be what gives it most of them, so they and the Sommerfeld coefficient are only rough.", "Through its 6 O, In shares edges with 6 In. That count leaves out Ag and Au.", "No lower state came from starting with parallel or opposed spins.", "Any gap is under 0.05 eV, as the valence and conduction bands touch or nearly do. They are at most 0.01 eV apart.", "With spin–orbit coupling it has no gap, as the valence and conduction bands overlap by at least 0.08 eV."]}, "run_times": {"relaxation_and_ground_state": ["The learned potential PET-MAD, first guess at the structure, which DFT may not use (8 atoms): 16 s on 4 vCPUs (AMD EPYC).", "r²SCAN single point, 8 runs (8 atoms): from 11 s (98 k-points, spin-polarised) to 24 s (900 k-points) on 4 vCPUs (AMD EPYC), summing to 1.9 min.", "r²SCAN single point, 3 runs (spin-polarised, light settings): from 11 s (16 atoms, 150 k-points) to 43 s (32 atoms, 100 k-points) on 16 vCPUs (AMD EPYC), summing to 67 s.", "r²SCAN relaxation (8 atoms, 363 k-points, 4 steps): 16 s on 4 vCPUs (AMD EPYC).", "r²SCAN single point with band energies, 2 runs (8 atoms, 576 k-points): 19 s (bands at 32 k-points) and 36 s (bands at 185 k-points) on 4 vCPUs (AMD EPYC).", "r²SCAN single point with band energies (8 atoms, 576 k-points, bands at 501 k-points): 15 s on 16 vCPUs (AMD EPYC).", "r²SCAN single point with density of states (8 atoms, 243 k-points, 1,944-point k-mesh for the density of states): 24 s on 4 vCPUs (AMD EPYC).", "r²SCAN+SOC single point with density of states (8 atoms, 243 k-points, 1,944-point k-mesh for the density of states): 22 s on 16 vCPUs (AMD EPYC).", "r²SCAN+SOC single point with band energies (8 atoms, 243 k-points, bands at 9 k-points): 31 s on 4 vCPUs (AMD EPYC).", "Together these used 45 vCPU-minutes."]}}